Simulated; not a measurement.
{"formula": "SrGa2As2O7", "space_group": "R32", "property": "point defect", "of": {"defect": "Ga vacancy"}, "method": {"name": "r²SCAN supercell at one k-point, searched from several starting structures in PBEsol, corrected for its size, and set against HSE06's band edges", "program": "VASP 6.6.1, with our DFT code for the band edges and the permittivity, and pydefect 0.10.1 for the correction"}, "notes": ["Charges from +1 to −3 were calculated, in a supercell of 48 atoms whose images lie 10.1 Å apart. There, at one mean-value k-point, away from Γ, VASP relaxed eleven defect structures with PBEsol, and then, with r²SCAN, the best at each charge that the defect held. A relaxation stops, often at its first step in the second functional, once it is predicted to gain under 4 meV more in the first or 8 meV in the second, and that gain is counted. One that runs out of steps may have up to 50 meV left. The size correction (after Kumagai and Oba) uses a static permittivity of 5.5 to 11.3 by axis.", "The remaining notes are on the crystal's structure and ground state.", "The gap in r²SCAN is typically 20 to 30% too narrow, by our tests."], "caution": "Some of these results are doubtful; see the notes after them.", "values": {"stable_charges": null, "transition_levels": null, "formation_energy_with_fermi_level_at_valence_band_top_eV": null, "formation_energy_with_fermi_level_in_mid_gap_eV": null}, "structure": {"cell": {"a": 5.26, "c": 24.33}, "sites": [["Sr", "3a", 0, 0, 0], ["Ga", "6c", 0, 0, 0.4275], ["As", "6c", 0, 0, 0.231], ["O", "3b", 0, 0, 0.5], ["O", "18f", 0.0209, 0.4006, 0.9353]], "relaxed_in": "r²SCAN", "starting_structure": "a calculated one from the Open Quantum Materials Database"}, "ground_state": {"method": "r²SCAN", "program": "our DFT code", "energy_above_hull_meV_per_atom": 10, "magnetic_order": "none"}, "notes_on_the_results": {"notes": ["The perfect crystal gains by a distortion that a defect or a carrier set off in another calculation, so it is probably unstable at 0 K, and these numbers are for the undistorted form.", "The band edges are HSE06's, by our DFT code, 5.4 eV apart. Aligned by the mean electrostatic potential, HSE06's valence-band top lies 0.53 eV below r²SCAN's, and its conduction-band bottom 0.37 eV above r²SCAN's, whose gap is 4.48 eV with the supercell's settings. Unless it is said below, a deep level stays put while those edges move, so its depth changes by that edge's shift.", "The defect's levels aren't settled, since at a charge of −1 and −2 the whole cell rearranged. Started from the same rearrangement, the perfect supercell gains nothing that matters in PBEsol, so the rearrangement is the defect's own, and reaches too far for this cell.", "The study goes on without counting those runs of the defect, so none of the numbers below is settled. That leaves no calculated state at a charge of −1 and −2, though one there may be stable. It may lie far lower, so any formation energy below may be far too high, and any charge beyond those that were calculated is a guess. As the Fermi level rises through the gap, the defect's charge goes from 0 to −1, then −2, then −3. (0/−1) isn't settled: at a charge of 0, a further hole may well be held like the one before it, but this method can't show by how much. (−1/−2) isn't settled: at a charge of −1, a state that holds its hole may be missing. (−2/−3) isn't settled: at a charge of −2, a state that holds its hole may be missing. It isn't known whether the defect can turn positive.", "At a charge of −3, its 4 nearest O (at first 1.76 to 1.86 Å away) move by up to 0.6 Å outwards and 0.1 Å inwards.", "Formation energy, not settled: 4.32 eV with the Fermi level in mid-gap (11.64 eV or less at the valence-band top and −3.75 eV at the conduction-band bottom), under the conditions of growth that favour the defect most, with a chemical potential, counted from the element at 0 K, of −2.14 eV for Ga, in equilibrium with solid Ga₂O₃ from the Materials Project, solid SrAs₂O₄ (structure by analogy), solid As₂O₃ from the Materials Project and solid Sr₃(AsO₄)₂ from the Materials Project. Under the conditions that favour it least, it costs 0.12 eV more. Where the energy is below zero, the defect would form until it had moved the Fermi level. These energies put the crystal 10 meV per atom above its competing phases of other formulas, which is within the functional's error, so it is taken as level with them, which narrows the chemical potentials' range or fixes them.", "At a charge of +1, −1 and −2 at least one starting structure didn't settle, or rearranged the whole cell, and is left out. At a charge of −1 or above, the vacancy's holes can bond the anions around it in many ways. So further starting structures brought those anions together, or moved one towards the empty site. The most promising new structures, if any, were also relaxed in r²SCAN, and count where it finds them clearly lower. A still lower one isn't ruled out. Not every starting structure settled in the search for a distortion that traps a hole at a charge of −3, so a lower state at a charge of −2 may have been missed.", "These further numbers aren't settled. States at a charge of −1 and −2 aren't counted, since the whole cell rearranged. If they are counted, then by r²SCAN's own states, at −1, −2 and −3, the metastable (−2/−3) lies 1.97 eV below the conduction-band bottom, (−1/−3) lies 1.68 eV below the conduction-band bottom, the metastable (−1/−2) lies 1.39 eV below the conduction-band bottom and the uncounted state at a charge of −2 misses being stable by 0.29 eV. The formation energy in mid-gap is then 2.31 eV, under the conditions of growth that favour the defect most."], "on_the_method": {"known_error": "This sort of defect wasn't checked systematically, but donors' levels deeper than 0.1 eV were 0.4 eV from measured ones on average, and anion vacancies' 0.6 eV; formation energies were 0.5 eV off for Schottky and Frenkel pairs, nearly all in halides, and a like calculation of neutral oxygen vacancies was 0.8 eV off."}}, "run_times": {"this_property": ["Our DFT code, r²SCAN single point (12 atoms, 49 k-points): 8 s on 4 vCPUs (AMD EPYC).", "Our DFT code, HSE06 single point with band energies (12 atoms, 36 k-points, bands at 2 k-points): 37 s on 16 vCPUs (AMD EPYC).", "Our DFT code, r²SCAN single point with band energies (12 atoms, 108 k-points, bands at 4 k-points): 11 s on 4 vCPUs (AMD EPYC).", "Our DFT code, r²SCAN DFPT Γ-point phonons, permittivity and Born charges with their ground state (12 atoms, 49 k-points, further k-points of its own for the field's response): 16 s on 16 vCPUs (AMD EPYC).", "pydefect, finite-size charge corrections, 19 runs: 3 to 5 s each on 4 vCPUs (AMD EPYC), summing to 63 s.", "Its runs, timed or not, include those on the perfect crystal, and any on an element, but not those behind its hull of competing phases."]}}